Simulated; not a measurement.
{"formula": "LaTaN3", "space_group": "C2/m", "property": "Bader charges", "method": {"name": "r²SCAN, with Bader's analysis of the density", "program": "our DFT code", "known_error": "In our tests on over 100 crystals, our DFT code's and VASP's mean charges of an element differed by 0.01 e in the median, and by about 0.3 e at most, in perchlorates, where our DFT code's match a calculation with all the electrons."}, "notes": ["Sites are numbered by element in the order of the structure's list, and are given only where an element's atoms differ by 0.05 e or more.", "A Bader charge is not an oxidation state: in a salt it's usually smaller, and in an alloy it also counts how the atoms share the space.", "Our own script averages the atoms' charges, and gives any maximum of the density on a bond between two like atoms of a non-metal or metalloid to those atoms.", "Electrons between the atoms, as in an electride, count as an atom's unless the density has a maximum there.", "The values leave out spin–orbit coupling."], "caution": "The crystal's structure or ground state is in some doubt; see the notes after the results.", "values": {"mean_charges_e": {"La": 1.88, "Ta": 2.3, "N": -1.39}, "charges_of_unlike_sites_e": {"N1": -0.79, "N2": -1.7, "N3": -1.69}, "mean_basin_volumes_Å3": {"La": 20.6, "Ta": 12.2, "N": 15.8}}, "structure": {"cell": {"a": 19.681, "b": 4.352, "c": 3.764, "beta": 94.81}, "sites": [["La", "4i", 0.1019, 0, 0.4385], ["Ta", "4i", 0.2991, 0, 0.0211], ["N", "4i", 0.021, 0, 0.8833], ["N", "4i", 0.1974, 0, 0.9784], ["N", "4i", 0.3389, 0, 0.538]], "relaxed_in": "r²SCAN", "starting_structure": "a calculated one from the Alexandria database"}, "ground_state": {"method": "r²SCAN", "program": "our DFT code", "energy_above_hull_meV_per_atom": 130, "magnetic_order": "ferromagnetic", "kind_of_order_is_decided_in_this_method": false}, "notes_on_the_results": {"notes": ["The remaining notes are on the crystal's structure and ground state.", "Another structure of this formula, one from the Materials Project in space group P2_1/c, lies 70 meV per atom below the crystal.", "The magnetic order is undecided, since the lowest states are too close to rank with confidence. DFT often gives a metal weak moments that the real one lacks, so this one's may not be real."]}, "run_times": {"this_property": ["Our DFT code, r²SCAN single point with Bader charges (10 atoms, 576 k-points, spin-polarised): 51 s on 16 vCPUs (Intel Xeon)."]}}